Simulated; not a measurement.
{"formula": "Ba2Sn(OH)8", "space_group": "P2_1/c", "property": "electric field gradients and quadrupole couplings", "method": {"name": "r²SCAN", "program": "dft", "known_error": "In our tests on 74 crystals, 83 quadrupole couplings of various elements lay typically 10% from the measured ones, and within 25% four times in five, though small ones can be far off."}, "notes": ["The gradients are for atoms at rest. Vzz is the tensor's principal value of largest size. A coupling is the size of eQVzz/h, for the isotope's tabulated quadrupole moment Q (Stone, IAEA, INDC(NDS)-0833, 2021). A site's number counts its element's sites in the structure's order.", "Spin–orbit coupling is left out, which can move the gradients at and beside Sn. In our tests it moved some heavy elements' by next to nothing, and Bi's in Bi₂Se₃ by over half.", "Our tests had no ²H. Where water or a CH₃, NH₃ or NH₄ group turns, a measured coupling is an average, and can be far smaller.", "The remaining notes are on the crystal's structure and ground state.", "The gap in r²SCAN is typically 20 to 30% too narrow, by our tests."], "caution": "Some of these results are doubtful; see the notes after them.", "structure": {"cell": {"a": 6.2, "b": 11.427, "c": 6.462, "beta": 113.88}, "sites": [["Ba", "4e", 0.2751, 0.131, 0.6078], ["Sn", "2a", 0, 0, 0], ["O", "4e", 0.0056, 0.1666, 0.8725], ["O", "4e", 0.1158, 0.5593, 0.2618], ["O", "4e", 0.3448, 0.0313, 0.2314], ["O", "4e", 0.4218, 0.7285, 0.4592], ["H", "4e", 0.1492, 0.6947, 0.7321], ["H", "4e", 0.2309, 0.6238, 0.3343], ["H", "4e", 0.3448, 0.7425, 0.0522], ["H", "4e", 0.4171, 0.0856, 0.1634]], "relaxed_in": "r²SCAN", "starting_structure": "a guess, made by putting other elements into another crystal's structure, and relaxing or resizing it with learned potentials"}, "values": {"sites": {"Ba": {"Vzz_1e21_V_per_m2": -9.76, "asymmetry": 0.64, "isotope": "137Ba", "quadrupole_coupling_size_MHz": 55.7, "highest_NQR_line_MHz": 29.7}, "Sn": {"Vzz_1e21_V_per_m2": -4.72, "asymmetry": 0.78}, "O1": {"Vzz_1e21_V_per_m2": 10.7, "asymmetry": 0.77, "Vzz_axis": "at 12° to the line to its nearest atom, an H", "isotope": "17O", "quadrupole_coupling_size_MHz": 6.63, "highest_NQR_line_MHz": 1.82}, "O2": {"Vzz_1e21_V_per_m2": -8.69, "asymmetry": 0.94, "Vzz_axis": "at 89° to the line to its nearest atom, an H", "isotope": "17O", "quadrupole_coupling_size_MHz": 5.38, "highest_NQR_line_MHz": 1.44}, "O3": {"Vzz_1e21_V_per_m2": 12.3, "asymmetry": 0.65, "Vzz_axis": "towards a neighbouring H", "isotope": "17O", "quadrupole_coupling_size_MHz": 7.58, "highest_NQR_line_MHz": 2.13}, "O4": {"Vzz_1e21_V_per_m2": 13.5, "asymmetry": 0.09, "Vzz_axis": "towards a neighbouring H", "isotope": "17O", "quadrupole_coupling_size_MHz": 8.34, "highest_NQR_line_MHz": 2.5}, "H1": {"Vzz_1e21_V_per_m2": 3.65, "asymmetry": 0.04, "isotope": "2H", "quadrupole_coupling_size_MHz": 0.252, "highest_NQR_line_MHz": 0.192}, "H2": {"Vzz_1e21_V_per_m2": 2.68, "asymmetry": 0.09, "isotope": "2H", "quadrupole_coupling_size_MHz": 0.185, "highest_NQR_line_MHz": 0.143}, "H3": {"Vzz_1e21_V_per_m2": 4.47, "asymmetry": 0.02, "isotope": "2H", "quadrupole_coupling_size_MHz": 0.309, "highest_NQR_line_MHz": 0.233}, "H4": {"Vzz_1e21_V_per_m2": 4.17, "asymmetry": 0.05, "isotope": "2H", "quadrupole_coupling_size_MHz": 0.288, "highest_NQR_line_MHz": 0.22}}}, "ground_state": {"method": "r²SCAN", "program": "dft", "energy_above_hull_meV_per_atom": 0, "magnetic_order": "none"}, "notes_on_the_results": {"notes": ["By Löwdin's projections, O1's p orbital along the axis of Vzz holds 1.50 electrons, and the two across it 1.79 each on average; O3's p orbital along the axis of Vzz holds 1.48 electrons, and the two across it 1.79 each on average; O4's p orbital along the axis of Vzz holds 1.47 electrons, and the two across it 1.80 each on average. These counts move charge from anions to cations, so they compare only between sites with like neighbours, and to about 0.03 electron. In our tests such counts followed large changes of a gradient, but not always those of about 10%.", "Where the asymmetry is near 1, Vzz's sign and axis say little."]}, "run_times": {"this_property": ["r²SCAN single point with electric field gradients (38 atoms, 96 k-points): 13 s on 16 vCPUs (Intel Xeon).", "r²SCAN single point (38 atoms, 96 k-points): 28 s on 16 vCPUs (Intel Xeon).", "Together these used 11 vCPU-minutes."]}}